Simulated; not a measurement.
{"formula": "Ba4Hf3TiO12", "space_group": "Amm2", "property": "Pockels effect", "method": {"name": "r²SCAN perturbation theory for χ⁽²⁾, the Raman tensors, the Born charges and the vibrations at Γ, in a clamped cell at 0 K and at low optical frequency", "program": "The DFT code, with our own scripts for combining those by Veithen, Gonze and Ghosez's formula", "known_error": "In our tests on ten bulk crystals with gaps over 1.5 eV in r²SCAN, a main entry was typically 16% from the measured one and 0.6 to 1.3 times it, but three or four times off against films of AlN and GaN, and other entries were rougher."}, "notes": ["r is in Voigt's notation, with x, y and z along a, b and c. Symmetry gives the entries that aren't listed, and all change sign in the inverted crystal.", "Each largest value is over all polarisations of the light and directions of the field. The field's sense, which isn't given, is the one that makes r positive, and its parts' signs follow that.", "A field E changes the refractive index n by −n³rE/2.", "The values leave out spin–orbit coupling.", "The remaining notes are on the crystal's structure and ground state.", "In a wide-gap oxide of Ti, V, Nb, Ta, Mo or W, the gap in r²SCAN is typically 0 to 15% below the measured edge of absorption, by our tests."], "values": {"largest_r_pm_per_V": 5.65, "largest_n3r_pm_per_V": 53.1, "largest_n3r_over_the_permittivity_along_the_field_pm_per_V": 1.45, "of_the_largest_r": {"light_polarised": "at θ = 43° from z and φ = 0° from x", "field": "at θ = 59° from z and φ = 0° from x", "electrons_part_pm_per_V": 0.67, "ions_part_pm_per_V": 4.98, "clamped_permittivity_along_the_field": 38.0, "vibrations_that_give_most": [{"frequency_cm-1": 187, "part_pm_per_V": 2.52, "kinetic_energy": "68% on O and 30% on Hf"}]}, "of_the_largest_n3r_over_the_permittivity": {"light_polarised": "at θ = 42° from z and φ = 0° from x", "field": "at θ = 42° from z and φ = 0° from x", "refractive_index": 2.111, "r_pm_per_V": 5.4, "electrons_part_pm_per_V": 0.7, "ions_part_pm_per_V": 4.71, "clamped_permittivity_along_the_field": 34.9, "vibrations_that_give_most": [{"frequency_cm-1": 187, "part_pm_per_V": 1.96, "kinetic_energy": "68% on O and 30% on Hf"}, {"frequency_cm-1": 354, "part_pm_per_V": 0.75, "kinetic_energy": "54% on O and 46% on Ti"}]}, "r_pm_per_V": {"r51": 4.85, "r33": 3.51, "r13": 2.23, "r42": 1.72, "r23": 1.35}, "electrons_parts_pm_per_V": {"r51": 0.48, "r33": 0.55, "r13": 0.46, "r42": 0.03, "r23": 0.03}, "ions_parts_pm_per_V": {"r51": 4.37, "r33": 2.96, "r13": 1.77, "r42": 1.69, "r23": 1.32}, "refractive_indices_for_light_polarised": {"along a": 2.132, "along b": 2.121, "along c": 2.094}}, "structure": {"cell": {"a": 16.438, "b": 5.881, "c": 5.898}, "sites": [["Ba", "4c", 0.1272, 0, 0], ["Ba", "4c", 0.3808, 0, 0.0103], ["Hf", "2a", 0, 0, 0.4995], ["Hf", "4c", 0.2543, 0, 0.501], ["Ti", "2b", 0.5, 0, 0.5349], ["O", "4c", 0.1273, 0, 0.4989], ["O", "4c", 0.3822, 0, 0.4903], ["O", "4d", 0, 0.2501, 0.2495], ["O", "4e", 0.5, 0.2382, 0.7372], ["O", "8f", 0.2539, 0.2497, 0.7497]], "relaxed_in": "r²SCAN", "starting_structure": "a guess, made by putting other elements into another crystal's structure, and relaxing or resizing it with learned potentials"}, "ground_state": {"method": "r²SCAN", "program": "dft", "energy_above_hull_meV_per_atom": 2, "magnetic_order": "none"}, "notes_on_the_results": {"notes": ["The electrons' response keeps r²SCAN's own gap, which is about 3.4 eV on its k-mesh, though a mesh can miss the band edges. The cell is clamped, as above its acoustic resonances, so the part that a piezoelectric strain adds is left out.", "The product n³r is largest for about the same light and field as r."]}, "run_times": {"this_property": ["r²SCAN DFPT Raman tensors and χ⁽²⁾ with their ground state (20 atoms, 16 k-points, 50-point k-mesh for the density and further k-points of its own for the field's response): 3.7 min on 16 vCPUs (Intel Xeon).", "r²SCAN DFPT Γ-point phonons, permittivity and Born charges with their ground state (20 atoms, 32 k-points, further k-points of its own for the field's response): 80 s on 16 vCPUs (Intel Xeon).", "Together these used 81 vCPU-minutes."]}}